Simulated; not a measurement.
{"formula": "Ba3Ho2P4S16", "space_group": "Pbcn", "property": "relaxed structure and ground state", "method": {"name": "optB86b-vdW", "program": "VASP 6.6.1", "in_general": "The crystal is relaxed with density functional theory in VASP, a plane-wave PAW code, using optB86b-vdW, a nonlocal van der Waals functional, with spin. DFT starts from a learned potential's guess (PET-MAD or PET-OMat) where that lies near the starting structure, and from the starting structure too where the guess goes far. A few collinear magnetic orders are tried wherever a moment survives, and the relaxation keeps the starting symmetry unless such an order lowers it. All this is at 0 K, for perfectly ordered crystals, without zero-point energy, spin–orbit coupling or a Hubbard U. VASP gives the energies, forces and stresses, and our own optimiser moves the atoms and the cell, with the stress corrected for the finite cutoff.", "caveats": ["Holding 4f in the core can leave false steps in formation energy against La and Lu, which keep it in the valence. We haven't measured them in optB86b-vdW. A frozen 4f shell overstates the lanthanides' contraction. In our r²SCAN tests against measured cells, insulators' volumes were typically 2% too large with Pr or Nd and 1 to 2% too small with Dy to Tm, against 0.5% too large with Y, La or Lu.", "Our PAW files hold the 4f electrons of Ho in the core, as those of a trivalent ion, so its 4f moments and levels are left out unless a method treats that shell by name."]}, "notes": ["Ho is calculated as trivalent, with its 4f electrons held in the core, so their moment and levels are left out.", "Holding 4f in the core can leave false steps in formation energy against La and Lu, which keep it in the valence. We haven't measured them in optB86b-vdW. A frozen 4f shell overstates the lanthanides' contraction. In our r²SCAN tests against measured cells, insulators' volumes were typically 2% too large with Pr or Nd and 1 to 2% too small with Dy to Tm, against 0.5% too large with Y, La or Lu."], "structure": {"cell": {"a": 19.012, "b": 10.21, "c": 12.563}, "sites": [["Ba", "4c", 0, 0.1186, 0.25], ["Ba", "8d", 0.2279, 0.214, 0.6133], ["Ho", "8d", 0.0737, 0.3711, 0.8877], ["P", "8d", 0.1031, 0.495, 0.1399], ["P", "8d", 0.1308, 0.0586, 0.9533], ["S", "8d", 0.0147, 0.3864, 0.0989], ["S", "8d", 0.0303, 0.1186, 0.9157], ["S", "8d", 0.0687, 0.3168, 0.6699], ["S", "8d", 0.1467, 0.0668, 0.1173], ["S", "8d", 0.1498, 0.1234, 0.3954], ["S", "8d", 0.1534, 0.4334, 0.272], ["S", "8d", 0.1697, 0.4953, 0.5129], ["S", "8d", 0.193, 0.2069, 0.8873]], "relaxed_in": "optB86b-vdW", "starting_structure": "a measured one from the Crystallography Open Database", "before_relaxation": {"space_group": "Pbcn", "cell": {"a": 19.088, "b": 10.248, "c": 12.565}, "sites": [["Ba", "4c", 0, 0.1194, 0.25], ["Ba", "8d", 0.2275, 0.2105, 0.6114], ["Ho", "8d", 0.0733, 0.372, 0.8869], ["P", "8d", 0.1023, 0.4949, 0.1396], ["P", "8d", 0.131, 0.0621, 0.9515], ["S", "8d", 0.0157, 0.3869, 0.0988], ["S", "8d", 0.0315, 0.1194, 0.9145], ["S", "8d", 0.0691, 0.3194, 0.6691], ["S", "8d", 0.1469, 0.0697, 0.113], ["S", "8d", 0.1502, 0.1173, 0.3942], ["S", "8d", 0.1522, 0.4328, 0.2698], ["S", "8d", 0.1677, 0.494, 0.5137], ["S", "8d", 0.1921, 0.2078, 0.8853]]}}, "values": {"volume_Å3_per_atom": 24.38, "density_g_per_cm3": 3.76, "formation_energy_eV_per_atom": -1.255, "band_gap_eV": 2.25, "least_direct_gap_eV": 2.27, "magnetic_order_without_4f_moments": "none"}, "measured": ["The calculation began from the structure of COD 4000673 (Klawitter et al., Chemistry of Materials, 2005, doi:10.1021/cm051860n)."], "notes_on_the_results": {"notes": ["Relaxed Ba₃Ho₂P₄S₁₆: space group Pbcn, 100 atoms in the primitive cell, 24.38 Å³ per atom, 3.76 g/cm³", "Neighbours: Ba1 has 8 S at 3.24 to 3.38 Å [distorted BaS₈ cube]. Ba2 has 9 S at 3.22 to 3.51 Å. Ho has 8 S at 2.73 to 3.00 Å. P1 and P2 have 4 S at 2.02 to 2.09 Å. S1 and S3 have 1 P at 2.06 to 2.08 Å, 2 Ho at 2.79 to 3.00 Å and 1 Ba at 3.28 to 3.34 Å. S2 and S6 have 1 P at 2.02 to 2.06 Å, 1 Ho at 2.73 to 2.90 Å and 1 Ba at 3.24 to 3.37 Å. S4 has 1 P at 2.08 Å and 3 Ba (1 at 3.26, 1 at 3.27 and 1 at 3.29 Å). S5 has 1 P at 2.03 Å and 2 Ba at 3.25 and 3.38 Å. S7 and S8 have 1 P at 2.04 to 2.09 Å, 1 Ho at 2.77 to 2.82 Å and 2 Ba at 3.22 to 3.51 Å. The shortest Ba–P distance is 3.82 Å.", "Formation energy: −1.255 eV per atom, from bcc Ba (space group Im-3m), hcp Ho (space group P6_3/mmc), black P (space group Cmce; measured enthalpies usually start from red P or else from white P, which lies higher) and orthorhombic S₈ (space group Fddd).", "Magnetism: no moments survive from a start with parallel spins. Ho's 4f moment is left out, since its 4f electrons are held in the core.", "Band gap (optB86b-vdW): 2.25 eV, indirect, from Γ to a point near k = (0.04, 0.2, 0.2). At their nearest, the two edges' k-points lie 0.16 Å⁻¹ apart. The least direct gap is 2.27 eV, at a point near k = (0, 0, 0.17). Here k is in the reciprocal axes of the conventional cell."]}, "run_times": {"this_calculation": ["The learned potential PET-OMat, first guess at the structure, which DFT may not use (100 atoms): 23 s on 4 vCPUs (AMD EPYC).", "VASP, optB86b-vdW single point, 2 runs (100 atoms): 32 min (4 k-points, spin-polarised, light settings) and 34 min (12 k-points) on 32 vCPUs.", "The learned potential PET-OMat, finite-difference Hessian to precondition DFT's relaxation (100 atoms): 23 s on 4 vCPUs (AMD EPYC).", "VASP, optB86b-vdW relaxation (100 atoms, 4 k-points, 5 steps): 81 min on 32 vCPUs (AMD EPYC).", "VASP, optB86b-vdW single point with band energies (100 atoms, 4 k-points, bands at 65 k-points): 3.9 h on 32 vCPUs (AMD EPYC).", "Together these used 202 vCPU-hours."]}}